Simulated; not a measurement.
{"formula": "Y4GeO8", "space_group": "Pnma", "property": "point defect", "of": {"defect": "interstitial Ge"}, "method": {"name": "DD-RSH-CAM supercell at one k-point, with the atoms held where r²SCAN left them after a search in PBEsol, and corrected for its size", "program": "VASP 6.6.1, with our DFT code for the band gap and the permittivities, and pydefect 0.10.1 for the correction"}, "notes": ["Charges from +4 to 0 were calculated, in a supercell of 104 atoms whose images lie 8.9 Å apart. There, at one mean-value k-point, away from Γ, VASP relaxed 19 defect structures with PBEsol, and then, with r²SCAN, the best at each charge that the defect held. A relaxation stops, often at its first step in the second functional, once it is predicted to gain under 4 meV more in the first or 8 meV in the second, and that gain is counted. One that runs out of steps may have up to 50 meV left. The size correction (after Kumagai and Oba) uses a static permittivity of 11.3 to 15.3 by axis.", "The exact exchange is cut off at 6.9 Å, the radius of a sphere of the supercell's volume, but the nearest images lie only 8.9 Å apart. A bond's or an ion's electrons spread over an Å or two, so they partly exchange with their own copies, which lowers the valence band, and can put a level in DD-RSH-CAM too high in the gap by perhaps 0.2 eV.", "Only its likeliest places were calculated, so a lower one may have been missed.", "The remaining notes are on the crystal's structure and ground state.", "The gap in r²SCAN is typically 20 to 30% too narrow, by our tests."], "caution": "Some of these results are doubtful; see the notes after them.", "values": {"stable_charges": null, "transition_levels": null}, "structure": {"cell": {"a": 18.201, "b": 7.098, "c": 5.438}, "sites": [["Y", "4c", 0.0202, 0.25, 0.0251], ["Y", "4c", 0.2157, 0.25, 0.0289], ["Y", "8d", 0.0975, 0.0067, 0.531], ["Ge", "4c", 0.3205, 0.25, 0.491], ["O", "4c", 0.1215, 0.25, 0.2767], ["O", "4c", 0.1214, 0.25, 0.7764], ["O", "4c", 0.3356, 0.25, 0.8132], ["O", "4c", 0.4016, 0.25, 0.3114], ["O", "8d", 0.0095, 0.5258, 0.2575], ["O", "8d", 0.2261, 0.5557, 0.8645]], "relaxed_in": "r²SCAN", "starting_structure": "a guess, made by putting other elements into another crystal's structure, and relaxing or resizing it with learned potentials"}, "ground_state": {"method": "r²SCAN", "program": "our DFT code", "energy_above_hull_meV_per_atom": 0, "magnetic_order": "none"}, "notes_on_the_results": {"notes": ["VASP then ran DD-RSH-CAM on five of the defect's structures and on the perfect cell, with the atoms held. Those are the states that were stable in r²SCAN or might become so, and the hybrid hasn't tested any other charge. The valence-band top is the perfect cell's highest level, moved by r²SCAN's step from its k-point to the true top, and the gap of 6.4 eV is DD-RSH-CAM's by our DFT code. DD-RSH-CAM's share of exact exchange falls from 100% at short range to 27% at long range, which is the inverse of the crystal's electronic permittivity, and is half way between at 0.3 Å.", "Its levels in DD-RSH-CAM aren't settled, since the exact exchange reaches too far for a supercell of this shape.", "Counting from the valence-band top, the study from r²SCAN's energies, in HSE06's gap of 5.0 eV, has (+4/+2) at 2.31 eV; (+2/0) at 2.82 eV. That puts (+4/+2) 2.69 eV and (+2/0) 2.18 eV below HSE06's conduction-band bottom.", "These further numbers aren't settled. By DD-RSH-CAM's own states, at +4, +3, +2, +1 and 0, (+4/+2) lies 2.76 eV below the conduction-band bottom, (+2/+1) lies 2.47 eV below the conduction-band bottom and (+1/0) lies 2.30 eV below the conduction-band bottom."], "on_the_method": {"known_error": "This sort of defect wasn't checked systematically, but donors' levels deeper than 0.1 eV were 0.4 eV from measured ones on average, and anion vacancies' 0.2 eV."}}, "run_times": {"this_property": ["Our DFT code, r²SCAN DFPT permittivity and Born charges with their ground state (52 atoms, 16 k-points, further k-points of its own for the field's response): 83 s on 16 vCPUs (AMD EPYC).", "Our DFT code, RPA@r²SCAN dielectric matrix at one q-point with its ground state (52 atoms, 2 k-points, 2,931 empty bands, 100 eV screening cutoff): 5.6 min on 16 vCPUs (Intel Xeon).", "Our DFT code, DD-RSH-CAM single point (52 atoms, 12 k-points): 1.9 min on 32 vCPUs (AMD EPYC).", "Our DFT code, DD-RSH-CAM's screened stand-in single point with band energies (52 atoms, 12 k-points, bands at 1 k-point): 6.2 min on 32 vCPUs (Intel Xeon).", "Our DFT code, r²SCAN single point (52 atoms, 16 k-points): 28 s on 4 vCPUs (Intel Xeon).", "Our DFT code, HSE06 single point with band energies (52 atoms, 12 k-points, bands at 1 k-point): 2.0 min on 32 vCPUs (AMD EPYC).", "Our DFT code, r²SCAN single point with band energies (52 atoms, 24 k-points, bands at 4 k-points): 14 s on 16 vCPUs (AMD EPYC).", "Our DFT code, r²SCAN DFPT Γ-point phonons, permittivity and Born charges with their ground state (52 atoms, 16 k-points, further k-points of its own for the field's response): 5.3 min on 16 vCPUs (Intel Xeon).", "pydefect, finite-size charge corrections, 22 runs: 2 to 4 s each on 4 vCPUs, summing to 59 s.", "Its runs, timed or not, include those on the perfect crystal, and the semilocal search for the defect's structures."]}}